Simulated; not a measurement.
{"formula": "CoGa2Se4", "space_group": "I-4", "property": "dielectric response", "method": {"name": "r²SCAN finite displacements for the vibrations and the Born charges, by forces and Berry phases, and PBEsol+U (U = 3.32 eV on Co) perturbation theory for the electronic permittivity, at 0 K, in its magnetic order and averaged over that order's domains", "program": "dft", "known_error": "In our tests on magnetic insulators, nearly all with a U, PBEsol's electronic permittivity on its own structures was typically 17% above the measured one (17 crystals, whose mean errors ran from 5 to 40%), and in CrN, where it stood in as it does here, both permittivities were about 35% above those of one measured film."}, "notes": ["The indices and the reflectance, at normal incidence, hold well below the gap and above the vibrations, and the polarisability is by Clausius and Mossotti's relation. A single permittivity is a mean over directions, and the single index and the reflectance follow from the mean electronic permittivity. The principal indices are listed lowest first, and the birefringence is their spread.", "Tensors have x along a and y in the plane of a and b, and a Born tensor is that of the atom at its site's listed position, with a row for each direction of the field. An element's sites are numbered in the structure's order.", "The listed frequencies are harmonic, at Γ and transverse, with each degenerate set given once. Stability away from Γ wasn't calculated.", "The static permittivity is for a cell that keeps its shape, so it leaves out any part from a piezoelectric strain.", "The remaining notes are on the crystal's structure and ground state.", "r²SCAN can choose the wrong magnetic order, or give one to a crystal that really has none."], "caution": "Some of these results are doubtful; see the notes after them.", "structure": {"cell": {"a": 5.534, "c": 10.927}, "sites": [["Co", "2a", 0, 0, 0], ["Ga", "2b", 0, 0, 0.5], ["Ga", "2c", 0, 0.5, 0.25], ["Se", "8g", 0.2387, 0.2596, 0.8698]], "relaxed_in": "r²SCAN", "starting_structure": "a calculated one from the Alexandria database"}, "values": {"static_permittivity": 11.1, "electronic_permittivity": 8.69, "ionic_permittivity": 2.43, "refractive_index": 2.95, "principal_refractive_indices": [2.904, 2.969, 2.969], "birefringence": 0.065, "reflectance_below_the_gap": 0.243, "electronic_polarisability_Å3_per_formula_unit": 28.7, "static_permittivity_tensor": [[11.0, 0, 0], [0, 11.0, 0], [0, 0, 11.3]], "electronic_permittivity_tensor": [[8.82, 0, 0], [0, 8.82, 0], [0, 0, 8.43]], "born_charges_e": [{"site": "Co", "mean": 1.41, "tensor": [[1.62, 0.38, 0], [-0.38, 1.62, 0], [0, 0, 0.99]]}, {"site": "Ga1", "mean": 2.59, "tensor": [[2.79, -0.46, 0], [0.46, 2.79, 0], [0, 0, 2.2]]}, {"site": "Ga2", "mean": 2.62, "tensor": [[2.33, 0, 0], [0, 2.33, 0], [0, 0, 3.19]]}, {"site": "Se", "mean": -1.66, "tensor": [[-1.65, -0.43, 0.51], [-0.47, -1.72, -0.48], [0.27, -0.41, -1.6]]}], "infrared_active_frequencies_cm-1": [88, 101, 106, 128, 220, 229, 236, 243, 245, 250], "permittivity_that_each_adds": [0.04, 0.22, 0.08, 0.18, 0.03, 0.3, 0.66, 0.0, 0.66, 0.25], "other_optical_frequencies_cm-1": [139, 181, 202], "highest_polar_longitudinal_frequency_cm-1": 268}, "ground_state": {"method": "r²SCAN", "program": "dft", "energy_above_hull_meV_per_atom": 0, "magnetic_order": "antiferromagnetic"}, "notes_on_the_results": {"notes": ["Those differ slightly, which adds to the error of any difference between the runs, and can by itself fail a check.", "Perturbation theory here doesn't take r²SCAN with spin, so the electronic permittivity is PBEsol+U's, on the same structure. HSE06 gave no electronic permittivity. The response to a field didn't converge with the k-points of our usual mesh, and no finer one was run. So PBEsol stood in for HSE06, with a U of 3.32 eV on Co. In our tests PBEsol+U's value was 8 to 34% above HSE06's in seven magnets, and 81% in one with a narrow gap, so it doesn't compare well with another crystal's in HSE06.", "Of the 2.43 that the ions add to the mean permittivity, 0.66 comes from the vibration at 236 cm⁻¹ (kinetic energy 51% Se and 41% Ga), 0.66 from that at 245 cm⁻¹ (59% Ga and 39% Se) and 0.30 from that at 229 cm⁻¹ (49% Ga and 48% Se). The lowest vibration that adds 0.1 or more is at 101 cm⁻¹ (44% Se, 31% Ga and 25% Co), and adds 0.22. The polar vibrations' mean frequency, weighted by what each adds and taken over inverse squares, is 180 cm⁻¹. That leaves out those under 101 cm⁻¹, which together add only 0.04.", "The lowest optical vibration's kinetic energy is 67% Se, 22% Ga and 11% Co, and the highest one's 38% Co, 36% Ga and 27% Se.", "With so narrow a gap the electronic permittivity can be far off.", "For comparison, the crystal was relaxed again and calculated wholly in PBEsol, with a U of 3.32 eV on Co. Its volume there is 2.7% smaller. Its gap on the k-mesh is then 1.36 eV. That gives a mean electronic permittivity of 9.05 and a static one of 11.5, with the lowest vibration at 83 cm⁻¹. That relaxation, and any run in PBEsol with phonons or Berry phases, count in this record's times, but not in its values.", "A separate calculation in HSE06, on the structure that is given, and free to go on to a finer k-mesh, gave a mean electronic permittivity of 6.71.", "The remaining notes are on the crystal's structure and ground state.", "Without a U, the gap in r²SCAN of a compound with moments on an open d shell can be several times too narrow."]}, "run_times": {"this_property": ["r²SCAN finite-difference Γ-point phonons with their ground state (14 atoms, 80 k-points, spin-polarised): 15 min on 16 vCPUs (AMD EPYC).", "r²SCAN single point with Berry-phase polarisation, 43 runs (14 atoms, 168 k-points, spin-polarised): 41 s to 2.0 min each on 16 vCPUs (AMD EPYC), summing to 51 min.", "HSE06 single point (14 atoms, 32 k-points, spin-polarised): 65 s on 16 vCPUs (AMD EPYC).", "HSE06 DFPT permittivity and Born charges with their ground state (14 atoms, 32 k-points, spin-polarised): 1.8 h on 32 vCPUs (AMD EPYC).", "PBEsol+U single point, 6 runs (14 atoms, spin-polarised): from 15 s (18 k-points, light settings) to 27 s (32 k-points) on 4 vCPUs (AMD EPYC), summing to 1.9 min.", "PBEsol+U single point, 2 runs (14 atoms, 126 k-points, spin-polarised): 26 to 30 s each on 16 vCPUs (AMD EPYC).", "PBEsol+U search for the lowest filling of the orbitals, 3 runs (14 atoms, 12 k-points, spin-polarised, light settings): 26 to 30 s each on 4 vCPUs (AMD EPYC), summing to 83 s.", "PBEsol+U single point with band energies, 4 runs (14 atoms, 126 k-points, spin-polarised): from 30 s (bands at 30 k-points) to 77 s (bands at 132 k-points) on 16 vCPUs (AMD EPYC), summing to 3.7 min.", "PBEsol+U DFPT permittivity and Born charges with their ground state (14 atoms, 32 k-points, spin-polarised): 6.2 min on 16 vCPUs (AMD EPYC).", "PBEsol+U DFPT permittivity and Born charges with their ground state (14 atoms, 80 k-points, further k-points of its own for the field's response, spin-polarised): 3.2 min on 16 vCPUs (AMD EPYC).", "PBEsol+U relaxation (14 atoms, 32 k-points, spin-polarised, 5 steps): 19 s on 16 vCPUs (AMD EPYC).", "PBEsol+U DFPT Γ-point phonons, permittivity and Born charges with their ground state (14 atoms, 80 k-points, further k-points of its own for the field's response, spin-polarised): 6.1 min on 16 vCPUs (AMD EPYC).", "Together these used 80 vCPU-hours."]}}